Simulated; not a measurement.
{"step": "SiHCl3* → SiHCl2* + Cl*", "covered_by": "CO*, 4 in the cell, or 3.6 a nm²", "face": "CoSi₂(111)", "about": "Part of a network of reactions for the thermal atomic layer deposition of CoSi2 on itself. The slab was cut from the crystal at rev-vdW-DF2's lattice (a = 5.349 Å), and is 10.7 Å thick, with its lowest 50% of atoms held and Si outermost. In rev-vdW-DF2 it had the lowest surface energy of 18 endings of 9 low-index faces that aren't polar, each in its smallest cell, at chemical potentials midway between those of the film's equilibria with its two neighbouring solids. In rev-vdW-DF2's tests of this slab with Cl, CO and an adatom, a finer k-mesh than the energies' moved an energy of adsorption by up to 0.02 eV (1.6%), a wider cell (where the site was the same) by 0.01 eV (1.2%), and more held layers by 0.09 eV (7.5%), where the percentages are of those energies' mean size.", "method": "Plane-wave PAW DFT in our DFT code. rev-vdW-DF2 made the structures and vibrations, from starts that learned potentials proposed, and r²SCAN+rVV10, optB88-vdW and RPBE are single points on those structures. optB88-vdW is close kin to rev-vdW-DF2, so their agreement shows little. RPBE has no dispersion, so it binds large fragments too weakly, to the slab and to each other. A star marks what is adsorbed. Energies are electronic, with no zero-point energy unless they say so. PET-MAD ran with D3 dispersion. The slab is Co36Si72, with its lowest 54 atoms held, in a cell of 1.12 nm² by 30 Å, with a dipole correction. Its k-mesh is 2×2 shifted for structures and 3×3 shifted for energies, which are extrapolated from a Gaussian smearing of 0.2 eV. Each energy had a search for lower electronic states. rev-vdW-DF2's also tested for a magnet, and the other methods have spin only where it found one. In a bond or a structure the slab's atoms are marked (s) and the layer's (l), and z is from the slab's highest atom under the layer alone. Atoms count as bonded within 1.22 times the sum of their covalent radii plus 0.1 Å, and hollows of different stacking aren't told apart. Wavenumbers are with the slab held still, so by the reduced mass the stretch of a bond to one of its atoms is too low, by up to about half where that atom is much the lighter. The layer is held still too, so the stretch of a heavy atom's bond to one of its light atoms can be several times too low. The layer's copies are spectators, and whatever the equation names is added to them. Every structure has that same count, which stay whole on the slab but are arranged anew, and its energy is taken against the layer alone, as its own search arranged it, which needn't be the lowest way. What is added can squeeze the spectators into the rest of a small cell, which can cost more than on a wide face at this coverage. Only a metal atom that is added, bare or in a complex, may bond to spectators, and not if one of its ligands is their like. Any other bond to one counts as another species, and so as another step. Whether such a layer would form, or last at a process's temperature, isn't tested here. Each reactant and product is at its lowest found, in a cell of its own with the whole layer. But SiHCl3* was sought by landing the free molecule, so a lower form may lie behind a barrier. A path may pass through such a form, and the values still count from the given one.", "the_layer_alone_in_rev-vdW-DF2": {"copies_by_their_bonds": {"C to 1 Co": 4}}, "search": "The learned potential PET-MAD began 18 scans and 40 guesses with the bonds half made, tried tops in 96 further arrangements of the spectators, and refined the lowest. DFT tried 3 of its lowest paths, and a lower one may exist. Moves between sites, of the spectators too, are taken to be faster than the step.", "known_errors": ["Against 15 barriers of small molecules on Ru, Rh, Ir and NiAl, derived from measurements (three are those of functionals that match molecular beams, one of them RPBE), the mean absolute error was 0.41 eV (46% of the mean size) in rev-vdW-DF2, 0.50 (55%) in r²SCAN+rVV10, 0.35 (39%) in optB88-vdW and 0.16 (18%) in RPBE. On average rev-vdW-DF2 put the 7 from the gas 0.56 eV (77%) too low, the 5 splittings on the surface 0.29 eV (31%) too low and the 3 recombinations 0.28 eV (22%) too high. In rev-vdW-DF2, 29 differences between them of over 0.2 eV (0.87 on average) were 58% off, and 86% had the right sign. So rev-vdW-DF2 missed our pass mark (0.2 eV and 25%, with differences under 50% off and 85% right in sign). RPBE met it. Trends between faces are barely tested. No measured case had a halogen, a precursor or a large ligand, or was on Mo or a silicide.", "That check is of clean faces. Among spectators only two values were checked, water's binding among O on Ru and CO's barrier to burning among O on Rh (with 0.44 of a layer, against the measured 0.5), and the mean absolute error was 0.18 eV (20% of the mean size) in rev-vdW-DF2, 0.33 (37%) in r²SCAN+rVV10, 0.18 (21%) in optB88-vdW and 0.27 (30%) in RPBE. These are too few for a pass.", "A lower arrangement may exist. A fragment that is no step's reactant has seldom had such a start.", "Of 161 random states and tops on covered faces, a search twice as long from another seed found one lower by over 0.1 eV for 29 (18%), by 1.12 eV at most, and only a higher one for 25. It found one for 1 of the 2 that had none.", "In 14 random cases with no spin in the narrower cells, VASP's r²SCAN+rVV10 gave the saddles' heights over their two ends within 0.008 eV of this program's on average (1.0% of their mean size), and 0.04 eV at worst."], "outcome": "The top is a saddle that was converged on DFT's forces, with a negative curvature along its mode. DFT relaxations from its two sides gave the structures before and after it. Those could stop at 0.05 eV/Å, so either may be a shelf and no true minimum.", "top_above_the_reactants_eV": {"covered": {"rev-vdW-DF2": 1.27, "r²SCAN+rVV10": 1.54, "optB88-vdW": 1.31, "RPBE": 1.48, "range": "0.27 eV, 19% of their mean size (0.27 eV without RPBE)"}, "clean": {"rev-vdW-DF2": 1.02, "r²SCAN+rVV10": 1.0, "optB88-vdW": 1.11, "RPBE": 1.32}}, "top_above_the_free_molecule_eV": {"covered": {"rev-vdW-DF2": 0.8, "r²SCAN+rVV10": 1.05, "optB88-vdW": 0.69, "RPBE": 1.83, "range": "1.14 eV, 104% of their mean size (0.36 eV without RPBE)", "signs": "agree"}, "clean": {"rev-vdW-DF2": 0.63, "r²SCAN+rVV10": 0.59, "optB88-vdW": 0.61, "RPBE": 1.54}}, "top_above_the_products_eV": {"covered": {"rev-vdW-DF2": 1.67, "r²SCAN+rVV10": 1.97, "optB88-vdW": 1.62, "RPBE": 1.59, "range": "0.38 eV, 22% of their mean size (0.35 eV without RPBE)"}, "clean": {"rev-vdW-DF2": 1.79, "r²SCAN+rVV10": 1.96, "optB88-vdW": 1.72, "RPBE": 1.68}}, "reaction_energy_eV": {"covered": {"rev-vdW-DF2": -0.4, "r²SCAN+rVV10": -0.43, "optB88-vdW": -0.31, "RPBE": -0.11, "range": "0.32 eV, 102% of their mean size (0.12 eV without RPBE)", "signs": "agree"}, "clean": {"rev-vdW-DF2": -0.77, "r²SCAN+rVV10": -0.96, "optB88-vdW": -0.62, "RPBE": -0.36}}, "rise_of_the_top_from_the_clean_face_eV": {"rev-vdW-DF2": 0.17, "r²SCAN+rVV10": 0.46, "optB88-vdW": 0.08, "RPBE": 0.29, "range": "0.38 eV, 152% of their mean size (0.38 eV without RPBE)", "signs": "agree"}, "rates": {"about": "By transition-state theory, at kT/h over the highest in free energy of the top and the two sides, with no tunnelling, diffusion or count of equivalent paths. Where two fragments meet, a constant is per site, and is to be multiplied by both coverages. The adsorbate's atoms vibrate harmonically on a rigid slab, with imaginary modes and those under 50 cm⁻¹ raised to that, which understates the entropy of what is loosely bound. They leave out the layer's own vibrations and the entropy of its arrangements.", "°C": [200, 300, 400], "forward": {"rev-vdW-DF2_zero_point_change_to_the_top_eV": -0.11, "rev-vdW-DF2_prefactor_over_the_top_at_300_°C_per_s": "2.1e+12", "log10_rate_constant_per_s": {"rev-vdW-DF2": [-0.1, 2.1, 3.7], "r²SCAN+rVV10": [-3.0, -0.3, 1.7], "optB88-vdW": [-0.5, 1.8, 3.4], "RPBE": [-2.3, 0.3, 2.1], "range": [2.9, 2.4, 2.0], "range_without_RPBE": [2.9, 2.4, 2.0]}}, "backward": {"rev-vdW-DF2_zero_point_change_to_the_top_eV": -0.09, "rev-vdW-DF2_prefactor_over_the_top_at_300_°C_per_s": "7.5e+12", "log10_rate_constant_per_s": {"rev-vdW-DF2": [-4.1, -1.1, 1.0], "r²SCAN+rVV10": [-7.2, -3.6, -1.1], "optB88-vdW": [-3.5, -0.6, 1.4], "RPBE": [-3.1, -0.3, 1.7], "range": [4.1, 3.3, 2.8], "range_without_RPBE": [3.7, 3.0, 2.5]}}, "from_the_gas": {"about": "Of an ideal gas that is trapped at every collision, and then either leaves or takes this step, on 15 sites a nm². It assumes a free way to where the path begins, which may be a ready hole in the layer, so the real chance may be orders of magnitude lower.", "collisions_per_site_and_s_at_10_Pa": [6900.0, 6300.0, 5800.0], "log10_chance_per_collision_if_the_way_in_is_free": {"rev-vdW-DF2": [-11.7, -10.2, -9.0], "r²SCAN+rVV10": [-14.3, -12.3, -10.8], "optB88-vdW": [-10.5, -9.1, -8.2], "RPBE": [-22.6, -19.1, -16.7], "range": [12.1, 10.0, 8.5], "range_without_RPBE": [3.8, 3.2, 2.6]}}}, "in_rev-vdW-DF2": {"apart": {"SiHCl3*": "it lies clear of the slab", "Cl*": "Cl to 1 Si", "SiHCl2*": "Si to 1 Co and 2 Si"}, "along_the_path": {"before": {"eV_against_the_top_on_the_structures_mesh": -1.21, "parting_Cl1–Si2_Å": 2.05, "bonded": "it lies clear of the slab"}, "top": {"eV_against_the_top_on_the_structures_mesh": 0.0, "parting_Cl1–Si2_Å": 2.76, "bonded": "Cl to 1 Si; H to 1 Si"}, "after": {"eV_against_the_top_on_the_structures_mesh": -1.31, "parting_Cl1–Si2_Å": 4.08, "bonded": "Cl to 1 Si; Si to 1 Si"}}, "at_the_top": {"bonds_to_the_slab_Å": {"Cl1–Si(s)": [2.21], "H3–Si(s)": [1.86]}, "own_bonds_Å": {"Si2–H3": 1.63, "Si2–Cl4": 2.08, "Si2–Cl5": 2.08}, "bader_charge_e": -0.61, "bader_charges_e": {"Cl1": -0.65, "Si2": 1.92, "H3": -0.49, "Cl4": -0.7, "Cl5": -0.69}, "work_function_eV": {"the_layer_alone": 5.38, "with_it": 5.37}, "wavenumbers_cm-1": "86i 24 51 62 72 78 119 168 179 224 420 512 649 674 1195", "to_the_nearest_spectators_Å": ["Cl1–C(l) 3.16", "Si2–O(l) 3.50", "Cl4–O(l) 3.55"], "structure_Å": "Cl1 0.00 0.00 2.27; Si2 1.46 -2.13 3.25; H3 2.20 -2.41 1.83; Cl4 -0.13 -3.48 3.26; Cl5 2.66 -2.59 4.88; Si(s) 0.47 0.19 0.11; Si(s) 2.46 -2.92 0.06; C(l) 2.66 1.49 1.43; O(l) 2.69 -5.34 2.60; O(l) -3.27 -1.95 2.61"}}, "notes": ["In RPBE the reactant lies above the free molecule at this structure, so barriers and rates from that state mean little there."], "run_times": ["a search for a fragment's layers with the learned potential PET-MAD (144 atoms): 5,457 s on 16 vCPUs (AMD EPYC).", "anneals by molecular dynamics, and relaxations with a learned potential, and not DFT (116 atoms): 148 s on one shared H100.", "relaxations with a learned potential, and not DFT (116 atoms): 1 s on one shared H100.", "rev-vdW-DF2 relaxation of a slab in our DFT code, 4 runs (116 atoms): 117 to 311 s each on 16 vCPUs (AMD EPYC, Intel Xeon).", "rev-vdW-DF2 single point on a slab in our DFT code, with a search for lower electronic states, 4 runs (116 to 121 atoms): 44 to 869 s each on 16 vCPUs (AMD EPYC, Intel Xeon).", "a search for a fragment's poses with the learned potential PET-MAD (113 atoms): 475 s on 16 vCPUs (AMD EPYC).", "a search for a step's saddles with the learned potential PET-MAD, 2 runs (113 to 121 atoms): 1,811 to 3,742 s each on 16 vCPUs (AMD EPYC, Intel Xeon).", "a search for a fragment's poses among spectators with the learned potential PET-MAD (121 atoms): 378 s on 16 vCPUs (Intel Xeon).", "rev-vdW-DF2 search for a saddle and its ends in our DFT code, with the learned potential PET-MAD choosing the steps (121 atoms): 2,230 s on 16 vCPUs (Intel Xeon).", "r²SCAN+rVV10 single point on a slab in our DFT code, with a search for lower electronic states, 2 runs (116 to 121 atoms): 621 to 807 s each on 16 vCPUs (Intel Xeon).", "optB88-vdW single point on a slab in our DFT code, with a search for lower electronic states, 2 runs (116 to 121 atoms): 71 to 160 s each on 16 vCPUs (AMD EPYC).", "RPBE single point on a slab in our DFT code, with a search for lower electronic states, 2 runs (116 to 121 atoms): 39 to 74 s each on 16 vCPUs (AMD EPYC, Intel Xeon).", "rev-vdW-DF2 force constants of an adsorbate by finite differences in our DFT code (121 atoms): 684 s on 16 vCPUs (Intel Xeon)."]}